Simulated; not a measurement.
{"formula": "RbNa2NpCl6", "space_group": "R3", "property": "band gap", "method": {"name": "HSE06, without phonons or spin–orbit coupling", "program": "dft", "known_error": "We have no test on such magnets, and in our tests on four magnetic dioxides of actinides HSE06 missed the measured gap by 0.3 eV on average."}, "notes": ["Spin–orbit coupling, which is left out, splits a partly filled f shell, and may change this gap markedly.", "The remaining notes are on the crystal's structure and ground state.", "A partly filled 5f shell has several states in r²SCAN, and a calculation can end in one that is up to 0.1 eV per atom above the lowest, with another gap and another ranking of the magnetic orders.", "The ground state's moments on neptunium are the spins alone, without the orbital moments that spin–orbit coupling brings. The real moments on neptunium, and their order, may be quite different, or they may vanish.", "r²SCAN puts the filled 5f levels of neptunium too high and the empty ones too low, so the real gap may be much wider than r²SCAN's, as it was by 1.5 to 2 eV in our tests of three dioxides.", "r²SCAN+rVV10 can choose the wrong magnetic order, or give one to a crystal that really has none."], "caution": "The crystal's structure or ground state is in some doubt; see the notes after the results.", "values": {"band_gap_eV": 3.85, "gap_type": "direct", "valence_top_at": "Γ", "conduction_bottom_at": "Γ", "least_direct_gap_eV": 3.85, "band_gap_with_spin_orbit_eV": null}, "structure": {"cell": {"a": 7.171, "c": 19.383}, "sites": [["Rb", "3a", 0, 0, 0], ["Na", "3a", 0, 0, 0.2105], ["Na", "3a", 0, 0, 0.7242], ["Np", "3a", 0, 0, 0.5265], ["Cl", "9b", -0.0025, 0.322, 0.1269], ["Cl", "9b", 0.1006, 0.7497, 0.2894]], "relaxed_in": "r²SCAN+rVV10", "starting_structure": "a calculated one from the Alexandria database"}, "ground_state": {"method": "r²SCAN+rVV10", "program": "dft", "energy_above_hull_meV_per_atom": 62, "band_gap_eV": 1.94, "band_gap_with_spin_orbit_eV": 1.89, "magnetic_order": "ferromagnetic", "kind_of_order_is_decided_in_this_method": false}, "notes_on_the_results": {"notes": ["Both edges belong to the majority spin.", "HSE06 with spin–orbit coupling isn't set up here for magnets. The change that the coupling makes in r²SCAN+rVV10 would leave a gap of 3.80 eV, but what it does to this partly filled shell there needn't hold in HSE06.", "The remaining notes are on the crystal's structure and ground state.", "The magnetic order is undecided, since the lowest states are too close to rank with confidence. The spins lie 7.2 Å or more apart and hardly couple, so they would be paramagnetic at all but the lowest temperatures."]}, "run_times": {"this_property": ["HSE06 single point with band energies, 2 runs (10 atoms, 3×3×3 k-mesh, bands at 3 k-points, spin-polarised): 2.2 to 3.8 min each on 16 vCPUs (Intel Xeon).", "PBEsol+U single point, 3 runs (10 atoms, 2×2×2 k-mesh, spin-polarised): 21 to 37 s each on 4 vCPUs (Intel Xeon), summing to 86 s.", "PBEsol+U search for the lowest filling of the orbitals (10 atoms, 2×2×2 k-mesh, spin-polarised, light settings): 78 s on 4 vCPUs (Intel Xeon).", "Together these used 1.8 vCPU-hours."]}}